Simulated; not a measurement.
{"formula": "TiRuRhSn", "space_group": "F-43m", "property": "optical response and colour of a metal", "method": {"name": "r²SCAN", "program": "dft", "known_error": "In our tests on 21 metals, its reflectance near 633 nm missed the measured one by 4 percentage points in the median, but by 19 to 28 in copper, TiN and AuAl₂, and in an earlier test by 38 in VN."}, "notes": ["The spectrum is that of independent particles, without local fields or spin–orbit coupling. The free electrons' damping isn't calculated, but taken as 0.1 eV. The transitions between bands are smeared by 0.1 eV, and their lifetimes, which would smooth peaks and dips, are left out.", "A reflectance is a flat surface's at normal incidence, and the colour is that of its mirror reflection in daylight. They and ε are means over polarisations. The film is free-standing and has that mean ε, and the sunlight is AM1.5G. The sphere is far smaller than the wavelength, and a value for a range is a mean over photon energy.", "These are the figures of the magnetic order that is given, and can change much with that order. The plasma energy and colour can be far off if the moments are false.", "The lowest plasmon is taken as the first energy at which ε₁ rises through zero with an ε₂ under 2, or under 5 if that zero is sharp. The strongest peak of energy loss can lie far higher. Over 8 eV ε₁ often grazes zero, so the plasmon can be many eV wide, and another zero could have counted. Its energy hasn't been tested against measurement.", "The remaining notes are on the crystal's structure and ground state.", "The magnetic orders were compared without spin–orbit coupling, which is strong on Ru and Rh, and can change which is lowest.", "r²SCAN can give a metal moments that are too large, or that the real one lacks, and can choose the wrong order."], "caution": "The crystal's structure or ground state is in some doubt; see the notes after the results.", "structure": {"cell": {"a": 6.289}, "sites": [["Ti", "4a", 0, 0, 0], ["Ru", "4c", 0.25, 0.25, 0.25], ["Rh", "4d", 0.75, 0.75, 0.75], ["Sn", "4b", 0.5, 0.5, 0.5]], "relaxed_in": "r²SCAN", "starting_structure": "a calculated one from the Alexandria database"}, "values": {"unscreened_plasma_energy_of_free_electrons_eV": 2.29, "lowest_plasmon_eV": 9.2, "interband_onset_eV": null, "reflectance_percent": {"450 nm": 56, "550 nm": 50, "633 nm": 50, "650 nm": 50}, "permittivity_at_633_nm": {"ε1": 21, "ε2": 20}, "interband_ε2": {"0.5 eV": 26, "0.75 eV": 23, "1 eV": 18, "1.25 eV": 9.3, "1.5 eV": 15, "2 eV": 20, "3 eV": 26, "5 eV": 9.7}, "colour_CIELAB": {"L*": 76, "a*": 2, "b*": -5, "C*": 6}, "sunlight_absorbed_by_an_opaque_piece_percent": 51, "daylight_through_a_10_nm_film_percent": 18, "absorption_of_a_small_sphere_in_water_um2_per_um3": {"400 to 700 nm": 6.4, "700 to 1350 nm": 3.1}, "mean_interband_ε2_from_800_to_2500_nm": 17}, "ground_state": {"method": "r²SCAN", "program": "dft", "energy_above_hull_meV_per_atom": 76, "magnetic_order": "ferromagnetic", "kind_of_order_is_decided_in_this_method": false}, "notes_on_the_results": {"notes": ["The mean ε₁ first rises through zero at 0.44 eV, but with an ε₂ of 34 that is too damped to count as a plasmon. The lowest zero that is sharp, or has little loss, is the plasmon at 9.20 eV.", "Up to 8 eV, the mean ε₂ of the transitions between bands has a local peak of 32 at 3.3 eV. It is already over 1 at 0.3 eV, the lowest energy that is looked at, so no onset is given. A clear window, in which it stays under 1 just above the plasmon, is looked for only where the plasmon lies under 5 eV.", "Between 0.5 and 5 eV, a small sphere of it in water absorbs with its most prominent peak at 1.08 eV, where its cross-section for each volume is 4.2 μm² per μm³ and ε is 10 + 15i. By 5 eV that cross-section has risen further, to 55. The sphere's plasmon needs ε₁ near −3.5 and a small ε₂.", "The remaining notes are on the crystal's structure and ground state.", "The search of magnetic orders also led to another form, with space group I-4m2 and 15.45 Å³ per atom, which is 30 meV per atom lower, and which the energy above the hull doesn't count."]}, "run_times": {"this_property": ["r²SCAN single point with independent-particle optics (4 atoms, 3,456 k-points, 66 bands, k·p interpolation between the k-points, spin-polarised): 79 s on 4 vCPUs (AMD EPYC)."]}}